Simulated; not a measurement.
{"formula": "C10H4AgN2S8", "space_group": "Pnnm", "property": "plasma frequency and Fermi velocity", "method": {"name": "r²SCAN+rVV10", "program": "The DFT code and BoltzTraP2 26.3.1", "known_error": "In our tests on 28 metals, its plasma frequencies missed the measured ones by 13% in the median and were mostly too high, most of all in the magnets Fe and FeSn, at 1.7 and 2.6 times the measured."}, "notes": ["BoltzTraP2 interpolated the bands from 390 irreducible k-points. The sums over the Fermi surface are at 300 K, without spin–orbit coupling. The plasma frequency is Drude's, unscreened. All electrons are taken to have one mean free path λ, which isn't calculated. Correlations that make electrons heavier are left out."], "caution": "Some of these results are doubtful; see the notes after them.", "values": {"plasma_frequency_eV": 0.81, "rms_fermi_velocity_1e5_m_per_s": 2.28, "resistivity_times_mean_free_path_1e-16_ohm_m2": 169, "lowest_plasma_frequency_eV": 0.12, "highest_plasma_frequency_eV": 1.38, "resistivity_times_mean_free_path_along_best_axis_1e-16_ohm_m2": 58.6, "resistivity_times_mean_free_path_along_worst_axis_1e-16_ohm_m2": null}, "structure": {"cell": {"a": 4.081, "b": 20.62, "c": 8.627}, "sites": [["Ag", "2a", 0, 0, 0], ["C", "4g", 0.063, 0.2548, 0], ["C", "4g", 0.3101, 0.9216, 0], ["C", "4g", 0.4091, 0.5283, 0], ["C", "8h", 0.101, 0.6303, 0.079], ["N", "4g", 0.4827, 0.8766, 0], ["H", "4g", 0.1724, 0.7704, 0], ["H", "4g", 0.2584, 0.2187, 0], ["S", "8h", 0.0919, 0.3054, 0.1727], ["S", "8h", 0.2114, 0.0662, 0.3291]], "relaxed_in": "r²SCAN+rVV10", "starting_structure": "a measured one from the Crystallography Open Database"}, "ground_state": {"method": "r²SCAN+rVV10", "program": "dft", "energy_above_hull_meV_per_atom": 404, "magnetic_order": "none"}, "notes_on_the_results": {"notes": ["The plasma frequency is 1.38 eV along a, 0.26 along b and 0.12 along c, with a root mean square of 0.81. On their own k-mesh, these sums have 0.071 states per eV and atom at the Fermi level.", "The resistivity times λ is 58.6 × 10⁻¹⁶ Ω m² along a, 1700 along b and 8000 along c, with a harmonic mean of 169. A product of over 999 isn't given as a value, since it is only rough, and the k-mesh's noise can make it far too low.", "A plasma frequency under 0.2 eV may be mostly the k-mesh's noise.", "Its free electrons move almost only along one direction. Such a metal often opens a gap by a Peierls distortion, which needs a larger cell or less symmetry than the relaxation allows.", "The remaining notes are on the crystal's structure and ground state.", "The ground state's Fermi level lies about 0.4 eV below a gap of about 1.3 eV, with 2 holes between them for every 50 atoms."]}, "run_times": {"this_property": ["r²SCAN+rVV10 single point with band energies, 7 runs (50 atoms, 64 k-points): from 42 s (bands at 33 k-points) to 3.8 min (bands at 320 k-points) on 16 vCPUs (Intel Xeon), summing to 15 min.", "BoltzTraP2, band interpolation and Boltzmann transport, 4 runs (50 atoms, 2 bands): from 2 s (33 irreducible k-points) to 2 s (390 irreducible k-points) on 4 vCPUs (AMD EPYC), summing to 8 s.", "Together these used 3.9 vCPU-hours."]}}